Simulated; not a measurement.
{"formula": "Fe7Al3H2", "space_group": "Cmmm", "property": "Bader charges", "method": {"name": "r²SCAN, with Bader's analysis of the density", "program": "our DFT code", "known_error": "In our tests on over 100 crystals, our DFT code's and VASP's mean charges of an element differed by 0.01 e in the median, and by about 0.3 e at most, in perchlorates, where our DFT code's match a calculation with all the electrons."}, "notes": ["Sites are numbered by element in the order of the structure's list, and are given only where an element's atoms differ by 0.05 e or more.", "A Bader charge is not an oxidation state: in a salt it's usually smaller, and in an alloy it also counts how the atoms share the space.", "Our own script averages the atoms' charges, and gives any maximum of the density on a bond between two like atoms of a non-metal or metalloid to those atoms.", "Electrons between the atoms, as in an electride, count as an atom's unless the density has a maximum there.", "The remaining notes are on the crystal's structure and ground state.", "r²SCAN can give a metal moments that are too large, or that the real one lacks, and can choose the wrong order."], "structure": {"cell": {"a": 3.68, "b": 18.623, "c": 3.717}, "sites": [["Fe", "2a", 0, 0, 0], ["Fe", "4i", 0, 0.2023, 0], ["Fe", "4i", 0, 0.4006, 0], ["Fe", "4j", 0, 0.0991, 0.5], ["Al", "2c", 0.5, 0, 0.5], ["Al", "4j", 0, 0.3026, 0.5], ["H", "4i", 0, 0.1004, 0]], "relaxed_in": "r²SCAN", "starting_structure": "a calculated one, made by putting other elements into a structure from the Materials Project or the Crystallography Open Database and relaxing it with the learned potential PET-OMat"}, "values": {"mean_charges_e": {"Fe": -0.38, "Al": 1.16, "H": -0.42}, "charges_of_unlike_sites_e": {"Fe1": -0.24, "Fe2": -0.68, "Fe3": -0.21, "Fe4": -0.31}, "mean_basin_volumes_Å3": {"Fe": 13.5, "Al": 8.8, "H": 3.3}}, "ground_state": {"method": "r²SCAN", "program": "our DFT code", "energy_above_hull_meV_per_atom": 43, "magnetic_order": "ferromagnetic"}, "run_times": {"this_property": ["Our DFT code, r²SCAN single point with Bader charges (12 atoms, 720 k-points, spin-polarised): 41 s on 16 vCPUs (Intel Xeon)."]}}